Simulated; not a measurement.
{"formula": "CaSc2Cu4Si4", "space_group": "Immm", "property": "optical response and colour of a metal", "method": {"name": "r²SCAN", "program": "dft", "known_error": "In our tests on 21 metals, its reflectance near 633 nm missed the measured one by 4 percentage points in the median, but by 19 to 28 in copper, TiN and AuAl₂, and in an earlier test by 38 in VN."}, "notes": ["The spectrum is that of independent particles, without local fields or spin–orbit coupling. The free electrons' damping isn't calculated, but taken as 0.1 eV. The transitions between bands are smeared by 0.1 eV, and their lifetimes, which would smooth peaks and dips, are left out.", "A reflectance is a flat surface's at normal incidence, and the colour is that of its mirror reflection in daylight. They and ε are means over polarisations. The film is free-standing and has that mean ε, and the sunlight is AM1.5G. The sphere is far smaller than the wavelength, and a value for a range is a mean over photon energy.", "r²SCAN puts the filled d bands of Cu too high, so any transitions from them begin too low, in a true metal by some tenths of an eV.", "The lowest plasmon is taken as the first energy at which ε₁ rises through zero with an ε₂ under 2, or under 5 if that zero is sharp. The strongest peak of energy loss can lie far higher. Over 8 eV ε₁ often grazes zero, so the plasmon can be many eV wide, and another zero could have counted. Its energy hasn't been tested against measurement."], "structure": {"cell": {"a": 3.954, "b": 6.58, "c": 13.208}, "sites": [["Ca", "2a", 0, 0, 0], ["Sc", "4j", 0.5, 0, 0.374], ["Cu", "8l", 0, 0.3069, 0.3274], ["Si", "4h", 0, 0.1765, 0.5], ["Si", "4i", 0, 0, 0.2225]], "relaxed_in": "r²SCAN", "starting_structure": "a calculated one, made by putting other elements into a structure from the Materials Project or the Crystallography Open Database and relaxing it with the learned potential PET-OMat"}, "values": {"unscreened_plasma_energy_of_free_electrons_eV": 3.35, "least_unscreened_plasma_energy_over_polarisations_eV": 1.98, "polarisation_of_plasmon_and_onset": "along a", "lowest_plasmon_eV": 16.13, "interband_onset_eV": null, "reflectance_percent": {"450 nm": 49, "550 nm": 50, "633 nm": 48, "650 nm": 48}, "permittivity_at_633_nm": {"ε1": 9.3, "ε2": 18}, "interband_ε2": {"0.5 eV": 25, "0.75 eV": 19, "1 eV": 15, "1.25 eV": 14, "1.5 eV": 16, "2 eV": 18, "3 eV": 16, "5 eV": 9.2}, "colour_CIELAB": {"L*": 76, "a*": -1, "b*": 0, "C*": 1}, "sunlight_absorbed_by_an_opaque_piece_percent": 50, "daylight_through_a_10_nm_film_percent": 22, "width_of_hyperbolic_range_eV": 0.0, "absorption_of_a_small_sphere_in_water_um2_per_um3": {"400 to 700 nm": 12, "700 to 1350 nm": 5.4}, "mean_interband_ε2_from_800_to_2500_nm": 17}, "ground_state": {"method": "r²SCAN", "program": "dft", "energy_above_hull_meV_per_atom": 6, "magnetic_order": "none"}, "notes_on_the_results": {"notes": ["The free electrons' plasma energy is 3.35 eV (4.6 along a, 2.0 along b and 3.0 along c). The plasmon is given for light polarised along a, where the crystal conducts best. That polarisation's ε₁ first rises through zero at 1.04 eV, but with an ε₂ of 8.0 that is too damped to count as a plasmon. The lowest zero that is sharp, or has little loss, is the plasmon at 16.13 eV.", "Up to 8 eV, the mean ε₂ of the transitions between bands has a local peak of 21 at 2.2 eV. For light polarised along a, the ε₂ of the transitions between bands is already over 1 at 0.3 eV, the lowest energy that is looked at, so no onset is given. A clear window, in which it stays under 1 just above the plasmon, is looked for only where the plasmon lies under 5 eV.", "At 633 nm, by axis, ε is 8.9 + 13i along a, 2.2 + 21i along b and 17 + 21i along c. Depending on the polarisation, it reflects 41% along a, 52% along b and 50% along c, a contrast of 12 points by the unrounded values.", "Between 0.5 and 5 eV, a small sphere of it in water absorbs with its most prominent peak at 0.99 eV, where its cross-section for each volume is 7.1 μm² per μm³ and ε is −3.1 + 7.8i for the polarisation that absorbs most. By 5 eV that cross-section has risen further, to 51. The sphere's plasmon needs ε₁ near −3.5 and a small ε₂.", "From 3.97 eV to 5.96 eV, ε₁ is negative for one polarisation and positive for another, and that is the widest of several such stretches. But to count as hyperbolic it has to be larger in size than ε₂ in both, and no such range is 0.05 eV wide. Within that stretch it comes nearest at 5.00 eV, where ε is −2.2 + 8.5i along a, 2.7 + 8.7i along b and −1.3 + 10i along c."]}, "run_times": {"this_property": ["r²SCAN single point with independent-particle optics (11 atoms, 432 k-points, 68 empty bands, k·p interpolation between the k-points): 25 min on 4 vCPUs (AMD EPYC)."]}}